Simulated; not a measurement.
{"formula": "Ca3Al2P4", "space_group": "C2/c", "property": "point defect", "of": {"defect": "Li on Ca's site", "site": ["Ca", "8f", 0.1206, 0.3708, 0.972]}, "method": {"name": "HSE06 supercell at one k-point, with the atoms held where r²SCAN left them after a search in PBEsol, and corrected for its size", "program": "VASP 6.6.1, with our DFT code for the band gap and the permittivities, and pydefect 0.10.1 for the correction", "known_error": "Only two deep acceptors' levels were checked, which were 0.06 and 0.13 eV deeper than measured."}, "notes": ["Only the nearest neighbours are listed, so longer bonds may be left out.", "A shallow level's depth isn't the hybrid's own, since the model takes its mass and permittivity from the study in r²SCAN.", "The remaining notes are on the crystal's structure and ground state.", "The gap in r²SCAN is typically 20 to 30% too narrow, by our tests."], "caution": "Some of these results are doubtful; see the notes after them.", "values": {"host_band_gap_eV": 1.93, "stable_charges": [0, -1], "transition_levels": [{"charges": "0/-1", "above_valence_band_eV": 0.02, "below_conduction_band_eV": 1.91, "kind": "shallow acceptor"}]}, "structure": {"cell": {"a": 12.631, "b": 9.821, "c": 6.46, "beta": 90.39}, "sites": [["Ca", "4e", 0, 0.0986, 0.25], ["Ca", "8f", 0.1206, 0.3708, 0.972], ["Al", "8f", 0.2037, 0.124, 0.5892], ["P", "8f", 0.1136, 0.3281, 0.4765], ["P", "8f", 0.1558, 0.0859, 0.9359]], "relaxed_in": "r²SCAN", "starting_structure": "a calculated one from the Materials Project"}, "ground_state": {"method": "r²SCAN", "program": "our DFT code", "energy_above_hull_meV_per_atom": 0, "magnetic_order": "none"}, "notes_on_the_results": {"notes": ["Charges from +1 to −1 were calculated, in a supercell of 54 atoms whose images lie 9.8 Å apart. There, at one mean-value k-point, away from Γ, VASP relaxed ten defect structures with PBEsol, and then, with r²SCAN, the best at each charge that the defect held. A relaxation stops, often at its first step in the second functional, once it is predicted to gain under 4 meV more in the first or 8 meV in the second, and that gain is counted. One that runs out of steps may have up to 50 meV left. The size correction (after Kumagai and Oba) uses a static permittivity of 14 to 22 by axis. Of two sites it is on the one that is lowest at a charge of −1, by 0.01 eV in PBEsol. Its other charges were started only there, and on another site its levels may differ.", "VASP then ran HSE06 on two of the defect's structures and on the perfect cell, with the atoms held. Those are the states that were stable in r²SCAN or might become so, and the hybrid hasn't tested any other charge. The valence-band top is the perfect cell's highest level, moved by r²SCAN's step from its k-point to the true top, and the gap of 1.9 eV is HSE06's by our DFT code.", "As the Fermi level rises through the gap, the defect's charge goes from 0 to −1. (0/−1) is shallow: no deeper state of its hole was found, and a hydrogen-like model with a calculated band mass of 0.4 free-electron masses binds it by roughly 0.021 eV. No positive state was found to be stable in the gap.", "Counting from the valence-band top, the study from r²SCAN's energies, in the same gap, has (0/−1) shallow, about 0.021 eV from the valence-band top by a hydrogen-like model.", "At a charge of −1, it has 4 P at 2.64 to 3.31 Å and 1 Al at 3.26 Å, where Ca had 6 P at 2.84 to 3.29 Å and 1 Al at 3.36 Å (of which 2 P are now 3.23 to 3.48 Å away), and lies 0.3 Å off the site.", "In HSE06 some of the charge is in a band at a charge of 0, so that state is left out.", "These further numbers aren't settled. A state at a charge of 0 isn't counted, since some of the charge is in a band. If it is counted, then by HSE06's own states, at 0 and −1, (0/−1) lies 0.08 eV inside the valence band. The energy of so spread a hole depends on the cell. At its one k-point, the perfect crystal's highest filled level lies 0.31 eV below the valence-band top, and the hole gains up to 0.11 eV by exchange with itself."]}, "run_times": {"this_property": ["Our DFT code, r²SCAN single point (18 atoms, 24 k-points): 9 s on 4 vCPUs (Intel Xeon Platinum 8375C).", "Our DFT code, HSE06 single point with band energies (18 atoms, 36 k-points, bands at 1 k-point): 3.3 min on 16 vCPUs (AMD EPYC).", "Our DFT code, r²SCAN single point with band energies (18 atoms, 50 k-points, bands at 4 k-points): 17 s on 4 vCPUs (Intel Xeon 6975P-C).", "Our DFT code, r²SCAN DFPT Γ-point phonons, permittivity and Born charges with their ground state (18 atoms, 48 k-points, further k-points of its own for the field's response): 5.5 min on 4 vCPUs (Intel Xeon 6975P-C).", "pydefect, finite-size charge corrections, 10 runs: 2 to 3 s each on 4 vCPUs (AMD EPYC), summing to 29 s.", "Its runs, timed or not, include those on the perfect crystal, and the semilocal search for the defect's structures."]}}